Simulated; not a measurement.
{"formula": "Ba3Al3As5", "space_group": "R-3c", "property": "point defect", "of": {"defect": "La on Ba's site", "site": ["Ba", "6a", 0, 0, 0.25]}, "method": {"name": "r²SCAN+rVV10 supercell at one k-point, searched from several starting structures in PBEsol, corrected for its size, and set against HSE06's band edges", "program": "VASP 6.6.1, with our DFT code for the band edges and the permittivity, and pydefect 0.10.1 for the correction"}, "notes": ["Only the nearest neighbours are listed, so longer bonds may be left out.", "The remaining notes are on the crystal's structure and ground state.", "The gap in r²SCAN+rVV10 is typically 20 to 30% too narrow, by our tests."], "caution": "Some of these results are doubtful; see the notes after them.", "structure": {"cell": {"a": 14.969, "c": 29.713}, "sites": [["Ba", "6a", 0, 0, 0.25], ["Ba", "12c", 0, 0, 0.1017], ["Ba", "36f", 0.0243, 0.472, 0.3272], ["Al", "18e", 0.271, 0, 0.25], ["Al", "36f", 0.0315, 0.4767, 0.0489], ["As", "18e", 0.6306, 0, 0.25], ["As", "36f", 0.0393, 0.2237, 0.9313], ["As", "36f", 0.0633, 0.1988, 0.3117]], "relaxed_in": "r²SCAN+rVV10", "starting_structure": "a measured one from the Crystallography Open Database"}, "values": {"host_band_gap_eV": 1.95, "stable_charges": [1, 0], "transition_levels": [{"charges": "+1/0", "above_valence_band_eV": null, "below_conduction_band_eV": null}], "formation_energy_with_fermi_level_at_valence_band_top_eV": {"+1": -0.41, "0": null}, "formation_energy_with_fermi_level_in_mid_gap_eV": 0.57, "growth_for_these_energies": {"favours_the_defect": "most", "chemical_potentials_from_elements_at_0_K_eV": {"La": -2.45, "Ba": -1.97}, "in_equilibrium_with": ["elemental Al", "solid AlAs from the Materials Project", "solid LaAs from the Materials Project"]}, "unpaired_electrons": {"+1": 0, "0": 1}}, "ground_state": {"method": "r²SCAN+rVV10", "program": "our DFT code", "energy_above_hull_meV_per_atom": 0, "magnetic_order": "none"}, "notes_on_the_results": {"notes": ["Charges from +1 to −3 were calculated, in a supercell of 66 atoms whose images lie 13.1 Å apart. There, at one mean-value k-point, away from Γ, VASP relaxed 21 defect structures with PBEsol, and then, with r²SCAN+rVV10, the best at each charge that the defect held. A relaxation stops, often at its first step in the second functional, once it is predicted to gain under 4 meV more in the first or 8 meV in the second, and that gain is counted. One that runs out of steps may have up to 50 meV left. The size correction (after Kumagai and Oba) uses a static permittivity of 16.1. Of three sites it is on the one that is lowest at a charge of +1, by 0.16 and 0.74 eV in PBEsol. Its other charges were started only there, and on another site its levels may differ.", "Aligned by the mean electrostatic potential, HSE06's valence-band top lies 0.22 eV below r²SCAN+rVV10's, and its conduction-band bottom 0.13 eV above r²SCAN+rVV10's, whose gap is 1.60 eV with the supercell's settings. Unless it is said below, a deep level stays put while those edges move, so its depth changes by that edge's shift.", "At a charge of 0 the electron has a wide orbital made of the band's own states, so that electron's energy is counted from the conduction-band bottom, and moves with it from r²SCAN to HSE06.", "At a charge of +1, it has 6 As at 3.11 Å, where Ba had 6 As at 3.21 Å. At a charge of 0, with one unpaired electron and 47% of the atoms' spin on one La, it has 6 As at 3.07 to 3.17 Å, where Ba had 6 As at 3.21 Å.", "The following capture's numbers are only for information, and aren't settled, since the energy of one of its two charges isn't. At a charge of 0 the defect can capture a hole from the valence-band top, which frees 1.73 eV. The atoms then move, by 1.7 amu^½ Å in mass-weighted distance, and give 0.12 eV to phonons, so the emission peaks at 1.61 eV. Of that relaxation, 0.08 eV is the correction for the cell's size, mostly for the ions' polarisation beyond it. The motion and its forces are only those within the cell. They relax too little within the cell for the phonons' energy to be told from noise, but by a classical estimate the band is 0.19 eV wide at half its height at 300 K. As it came, that energy is 26 meV, for a Huang–Rhys factor of 4.8, which is only for information. The two states' parabolas cross 5.2 eV up, which is the classical barrier to capture without light. Any error in HSE06's gap passes into these energies.", "Where La has a partly filled d or f shell, its levels are less sure, since r²SCAN misplaces such a shell. At a charge of −1 the extra electrons spread widely from each of the search's usual starting structures that settled in PBEsol, whose conduction band lies too low. So four distorted starting structures were relaxed again at a k-point where that band lies 0.15 eV higher. None gave a settled structure with those electrons localised in the gap. A DX centre isn't ruled out.", "These further numbers aren't settled. A state at a charge of −1 isn't counted, since a carrier is too loosely held for this method to be trusted on its energy. If it is counted, then by r²SCAN+rVV10's own states, at +1, 0, −1 and −2, (0/−1) lies 0.01 eV below the conduction-band bottom. A carrier in a wide orbital is counted from its band edge there, and moves with it from r²SCAN to HSE06. The energy of so spread an electron depends on the cell. At its one k-point, the perfect crystal's lowest empty level lies 0.06 eV above the conduction-band bottom.", "At a charge of 0 the electron settles on La, whose empty 4f levels r²SCAN puts too low, so that charge's energy and levels aren't settled.", "These numbers aren't settled, and are only for information. With the Fermi level at the valence-band top, the formation energy came out at 1.33 eV at a charge of 0. Counted from the valence-band top, the runs put the level (+1/0) at 1.73 eV.", "With the Fermi level at the valence-band top, the formation energy is 5.39 eV at a charge of −2. By these runs that charge is never stable, and in a larger cell the defect may not keep it.", "With the Fermi level less than 0.41 eV above the valence-band top its energy is below zero, so it would form until it had pushed the Fermi level back."], "on_the_method": {"known_error": "Twenty donors' levels were 0.15 eV from measured ones on average, but the seven deeper than 0.1 eV were 0.4 off and the worst 1.4; formation energies were 0.5 eV off for Schottky and Frenkel pairs, nearly all in halides, and a like calculation of neutral oxygen vacancies was 0.8 eV off."}}, "run_times": {"this_property": ["Our DFT code, r²SCAN single point, 2 runs (66 atoms): 17 s (9 k-points) and 25 s (3×3×3 k-mesh) on 16 vCPUs (AMD EPYC).", "Our DFT code, r²SCAN single point with band energies, 3 runs (66 atoms): from 31 s (16 k-points, bands at 4 k-points) to 75 s (9 k-points, bands at 25 k-points) on 16 vCPUs (AMD EPYC), summing to 2.9 min.", "Our DFT code, HSE06 single point (66 atoms, 4 k-points): 9.6 min on 32 vCPUs (AMD EPYC).", "Our DFT code, r²SCAN DFPT Γ-point phonons, permittivity and Born charges with their ground state (66 atoms, 2×2×2 k-mesh, further k-points of its own for the field's response): 7.6 min on 16 vCPUs (AMD EPYC).", "pydefect, finite-size charge corrections, 25 runs: 2 to 4 s each on 4 vCPUs, summing to 76 s.", "Its runs, timed or not, include those on the perfect crystal, and any on an element, but not those behind its hull of competing phases."]}}